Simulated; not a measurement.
{"formula": "Cs2KMg2H7", "space_group": "I4/mmm", "property": "orbital make-up of the electronic states", "method": {"name": "r²SCAN, with Löwdin's projections of the states", "program": "our DFT code", "known_error": "In our tests on 61 crystals, our DFT code and VASP agreed within 0.05 eV on a centre and 1 point on a share nine times in ten, but another choice of orbitals often changes a share by 10 to 60% of itself, and typically moves a centre by 0.1 eV, or by 0.3 for an early metal's d and 0.7 for a metal's p."}, "notes": ["Our DFT code projects the states on free atoms' orbitals, made orthogonal by Löwdin's method, and our own script averages over energy, so counts and shares are approximate.", "A shell's centre is the mean energy of the middle 80% of its filled states, over all its element's atoms, and its marks are the means around their 10% and 90% points. Its count includes its share of the bonds, so a formally empty shell has one too.", "Energies are from the valence-band top, and states are counted down to −12 eV, or −17 for Cs 5p and K 3p. A shell may have gaps between its marks, so its centre is a mean and needn't be a level. Weight in a distant band can pull a mark far out, and the centre too.", "The shares of the highest filled and the lowest empty state are means over any states that are degenerate with them. Those within 0.3 eV can differ, since a flatter band nearby can outweigh that state.", "The empty d shell of Cs isn't projected on, so the other atoms' shares take in part of that weight.", "These states are calculated without spin–orbit coupling, which would split Cs 5p.", "The remaining notes are on the crystal's structure and ground state.", "The gap in r²SCAN is typically 20 to 30% too narrow, by our tests."], "caution": "Some of these results are doubtful; see the notes after them.", "structure": {"cell": {"a": 4.169, "c": 22.845}, "sites": [["Cs", "4e", 0, 0, 0.1828], ["K", "2a", 0, 0, 0], ["Mg", "4e", 0, 0, 0.4147], ["H", "2b", 0, 0, 0.5], ["H", "4e", 0, 0, 0.3296], ["H", "8g", 0, 0.5, 0.0853]], "relaxed_in": "r²SCAN", "starting_structure": "a calculated one from the Alexandria database"}, "values": {"filled_shells": {"Cs 5p": {"electrons_per_atom": 6.0, "centre_eV": -8.07, "lower_mark_eV": -8.6, "upper_mark_eV": -7.3}, "K 3p": {"electrons_per_atom": 6.0, "centre_eV": -12.68, "lower_mark_eV": -12.7, "upper_mark_eV": -12.6}, "H 1s": {"electrons_per_atom": 1.6, "centre_eV": -1.46, "lower_mark_eV": -3.4, "upper_mark_eV": -0.4}}, "shares_within_0.3_eV_of_the_valence_band_top_percent": {"H 1s": 94, "the rest": 6}, "shares_within_0.3_eV_of_the_conduction_band_bottom_percent": {"H 1s": 4, "the rest": 96}, "shares_of_the_highest_filled_state_percent": {"H 1s": 94, "the rest": 6}, "shares_of_the_lowest_empty_state_percent": {"H 1s": 1, "the rest": 99}}, "ground_state": {"method": "r²SCAN", "program": "our DFT code", "energy_above_hull_meV_per_atom": 15, "magnetic_order": "none"}, "notes_on_the_results": {"notes": ["The highest energy at which Cs 5p holds most of the states is −7.54 eV, and the next band begins 2.90 eV above that. The highest energy at which K 3p holds most of the states is −12.59 eV, and the next band begins 3.80 eV above that.", "The rest of the states lies in shells that aren't named, such as most elements' outer s, or in no orbital, as between the atoms. At the conduction-band bottom it is so large that the named shells are a poor description. Most metals' empty p shells aren't projected on, so their neighbours' counts and shares take in part of that weight."]}, "run_times": {"this_property": ["Our DFT code, r²SCAN single point with density of states (12 atoms, 6×6×6 k-mesh, 14×14×14 k-mesh for the density of states): 20 s on 16 vCPUs (Intel Xeon)."]}}